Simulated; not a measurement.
{"formula": "MnC4H4O4·4H2O", "space_group": "P-1", "property": "lattice thermal conductivity", "of": {"temperature_K": 300}, "method": {"name": "the phonons' Boltzmann equation with three-phonon, four-phonon and isotope scattering but none by spins, and wave-like tunnelling between branches, on forces from r²SCAN+U+rVV10", "program": "The DFT code, phono3py 4.13 and FourPhonon 1.3, with our own scripts for the force constants", "known_error": "In our tests near 300 K, some in PBEsol, crystals that were too anharmonic for this method or had imaginary modes came out at 0.3 to 4 times the measured value."}, "notes": ["The forces are those of the ferromagnetic state that was calculated, at 0 K. Heat that the spins carry is left out, and so is their scattering of phonons. That scattering would lower the lattice's part, above all where the spins are disordered. In our test at 300 K, MnF₂, MnO and MnTe, and NiO and Fe₂O₃ with a U, came out at 0.7 to 1.4 times their measured conductivities, but Cr₂O₃ at 3.4 times.", "An element's sites are numbered in the order in which the structure lists them.", "Wavevectors q are in the reciprocal axes of the conventional cell.", "The remaining notes are on the crystal's structure and ground state.", "In our tests on oxides of divalent Mn or Ni, the gap in r²SCAN with a U was mostly too narrow, by up to 1.8 eV.", "r²SCAN+U+rVV10 can choose the wrong magnetic order, or give one to a crystal that really has none."], "caution": "Some of these results are doubtful; see the notes after them.", "values": {"conductivity_W_per_m_K": null}, "structure": {"cell": {"a": 5.212, "b": 5.298, "c": 7.781, "alpha": 84.19, "beta": 76.22, "gamma": 78.66}, "sites": [["Mn", "1a", 0, 0, 0], ["H", "2i", 0.1312, 0.3205, 0.3484], ["H", "2i", 0.1525, 0.4389, 0.6504], ["H", "2i", 0.2019, 0.4496, 0.058], ["H", "2i", 0.2725, 0.8396, 0.6414], ["H", "2i", 0.4299, 0.259, 0.9465], ["H", "2i", 0.442, 0.9974, 0.7102], ["C", "2i", 0.0309, 0.5083, 0.4002], ["C", "2i", 0.2109, 0.6978, 0.3154], ["O", "2i", 0.2351, 0.2872, -0.0006], ["O", "2i", 0.2515, 0.7276, 0.1452], ["O", "2i", 0.3006, 0.8919, 0.7518], ["O", "2i", 0.3162, 0.8138, 0.4039]], "relaxed_in": "r²SCAN+U+rVV10 (U = 1.7 eV on Mn)", "starting_structure": "a measured one from the Crystallography Open Database"}, "ground_state": {"method": "r²SCAN+U+rVV10", "program": "dft", "energy_above_hull_meV_per_atom": 51, "magnetic_order": "ferromagnetic", "kind_of_order_is_decided_in_this_method": false}, "notes_on_the_results": {"notes": ["The conductivity isn't settled, since the calculation gives its phonons a mean width of 34.2% of their frequencies, counting none as over 100%, which is too wide for the method, whose limit is 8%. That width may be the method's error, since the crystal has stiff bonds, with phonons up to 3519 cm⁻¹, and where such bonds swing, as in a molecular ion, this method can overstate four-phonon scattering. Without four-phonon scattering, whose calculated rates are unsure once they are so high, the mean width would be 4.5%. The fitted force constants give no imaginary phonon.", "Much of the heat would pass by tunnelling between modes, which this method overestimates in a crystal of weakly bound layers, chains or molecules. The solution itself came to 1.85 W/(m K), as a mean over directions. That and the figures below may be far off, and count as no values. In our tests, crystals that were too anharmonic mostly came out at 0.4 to 0.9 times their measured conductivities, but CuI at 4 times. The force constants were fitted to the forces in 142 randomly displaced supercells, with Born charges found by perturbation theory with PBEsol+U, on the crystal as relaxed in that, with a U of 3.9 eV on Mn.", "By direction, the solution came to 1.90 W/(m K) along a, 1.89 along b and 1.89 along c, and its principal values are 1.35, 1.98 and 2.23. The lowest lies 41° from the normal to a and c. The lowest isn't settled, since much of it is tunnelling between modes, which this method overestimates across weakly bound layers or chains. The middle principal value, 1.98, may be too high, since 72% of it is tunnelling between modes, which this method overestimates across weakly bound chains or molecules.", "The heat capacity is 2.27 MJ/(m³ K). In displacements as large as classical thermal motion's, the cubic forces are 16% of the harmonic ones. The strongest bonds set that figure, which says little of a loosely held atom. Over all the modes, most of which carry little heat, the phonons' widths are on average 34.2% of their frequencies, and would be 4.5% without four-phonon scattering. Four-phonon collisions make 52% of the scattering of those that carry the heat.", "Half of the heat is carried by phonons below 52 cm⁻¹, and nine tenths below 321, in a spectrum that reaches 3519 and whose widest gap runs from 1732 to 3012. Half is carried by free paths of over 3.1 nm, in modes that hold 0.68% of the heat capacity. Half is carried by phonons that are faster than 2.6 km/s, and half by those that live longer than 0.92 ps. These medians follow whichever modes still carry the heat, so more scattering can raise them.", "By frequency, in steps of 50 cm⁻¹ from zero, the shares of the heat are 46, 23, 6, 4, 5, 4, 5, 2 and 3%, with 2% above 450. By branch, counted from the lowest at each wavevector, the first 6 carry 11, 42, 14, 1, 1 and 1%, and the other 69 together 30%.", "These are the 8 modes with the largest shares of the heat on this mesh of 245 wavevectors, each with its number of equivalent wavevectors, its frequency, speed and lifetime, and their joint share: branch 2 at q = (0, 1/7, 0), ×2, 25 cm⁻¹, 3.3 km/s, 7.1 ps, 6.0%; branch 2 at q = (0, 0, 1/5), ×2, 33 cm⁻¹, 3.8 km/s, 5.2 ps, 5.6%; branch 2 at q = (1/7, 0, 0), ×2, 22 cm⁻¹, 2.6 km/s, 9.3 ps, 5.1%; branch 3 at q = (0, 1/7, 0), ×2, 43 cm⁻¹, 5.0 km/s, 2.0 ps, 4.0%; branch 2 at q = (1/7, 0, 1/5), ×2, 30 cm⁻¹, 3.2 km/s, 4.3 ps, 3.4%; branch 2 at q = (1/7, −1/7, 0), ×2, 35 cm⁻¹, 2.6 km/s, 6.2 ps, 2.5%; branch 2 at q = (0, 1/7, 1/5), ×2, 37 cm⁻¹, 3.0 km/s, 4.0 ps, 2.5%; branch 3 at q = (1/7, 0, 0), ×2, 55 cm⁻¹, 6.0 km/s, 0.70 ps, 2.0%. The modes nearest Γ also stand for the longer waves that the mesh misses, so their shares, and those of the lowest frequencies, depend on the mesh. The four-phonon rates are sampled at random, so the lifetime and share of a mode that is scattered mostly that way can be far off.", "It would be 49% higher without four-phonon scattering, the same with one isotope of each element, and the same by relaxation times, which treat every collision as resisting the flow. Tunnelling between modes gives 79% of it, or 1.5 W/(m K), which is left out of the shares of the heat above. Our own correction for the longest sound waves, which phono3py's mesh samples poorly, gives 4% of the conductivity. In grains of 100 nm, whose walls scatter every phonon, it is 1.82 W/(m K), or 98% as much. That includes 1.5 W/(m K) of tunnelling, which was calculated again with the walls' scattering added to the modes' widths. Of the heat in those grains, tunnelling aside, half is carried below 56 cm⁻¹ and nine tenths below 328, and the lowest three branches carry 64%. Tunnelling isn't calculated again for the mean values without four-phonon scattering and with one isotope of each element, but is held at 1.5 W/(m K).", "By the fitted force constants, the lowest optical mode at Γ is 72 cm⁻¹, with 69% of its kinetic energy on O (46% on O4 and 16% on O1), 17% on Mn and 11% on C; and the lowest mode of the waves that double the cell, at q = (0, 0, 1/2), is 18 cm⁻¹, with 54% of its kinetic energy on O (20% on O1 and 17% on O2) and 32% on Mn. Under 40 cm⁻¹ the fit can be off by tens of cm⁻¹, and can hide a weak instability. A mode can be low because its atoms are heavy, so these shares needn't show which atom is held most loosely.", "At 300 K its phonons are strongly damped. Heat then also shifts their frequencies, which is left out, and can change the value by a third or more. The widths and the four-phonon share may be too high, and the conductivity too low, since the crystal has stiff bonds, with phonons up to 3519 cm⁻¹, and where such bonds swing, as in a molecular ion, this method can overstate four-phonon scattering. Hydrogen's zero-point motion is large, and its effect on the force constants is left out. In our test, r²SCAN gave LiH 1.5 times its measured conductivity, and NaH 3 times a pressed pellet's.", "In its harmonic spectrum, by frozen waves, a mode at Γ or on the zone's boundary is too soft, beside the calculation's noise, to be sure of its frequency or that it's real.", "The remaining notes are on the crystal's structure and ground state.", "Its volume ends 5% smaller than in the measured structure from which it began. The calculation leaves out thermal and zero-point expansion.", "The magnetic order is undecided, since the lowest states are too close to rank with confidence."]}, "run_times": {"this_property": ["Drawing of randomly displaced supercells: 4 s on 4 vCPUs (AMD EPYC).", "r²SCAN+U+rVV10 single point, 146 runs (spin-polarised): from 8 s (100 atoms, 4 k-points) to 28 s (125 atoms, 2×2×2 k-mesh) on 16 vCPUs, summing to 35 min.", "PBEsol+U single point (25 atoms, 60 k-points, spin-polarised): 8 s on 16 vCPUs (AMD EPYC).", "PBEsol+U relaxation, 3 runs (25 atoms, spin-polarised): from 10 s (60 k-points, 2 steps) to 23 s (60 k-points, 14 steps) on 16 vCPUs (AMD EPYC), summing to 50 s.", "PBEsol+U single point with band energies, 3 runs (25 atoms, 196 k-points, spin-polarised): from 17 s (bands at 61 k-points) to 22 s (bands at 191 k-points) on 16 vCPUs (AMD EPYC), summing to 58 s.", "PBEsol+U DFPT permittivity and Born charges with their ground state (25 atoms, 60 k-points, further k-points of its own for the field's response, spin-polarised): 30 s on 16 vCPUs (AMD EPYC).", "phono3py and FourPhonon, phonon Boltzmann transport with three-phonon scattering and randomly sampled four-phonon processes, after a fit of force constants to given forces (25 atoms, 245 three-phonon q-points): 34 min on 16 vCPUs (AMD EPYC).", "Together these used 19 vCPU-hours."]}}